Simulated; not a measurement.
{"formula": "MgIn5", "space_group": "C2/m", "property": "plasma frequency and Fermi velocity", "method": {"name": "r²SCAN", "program": "The DFT code and BoltzTraP2 26.3.1", "known_error": "In our tests on 28 metals, its plasma frequencies missed the measured ones by 13% in the median and were mostly too high, most of all in the magnets Fe and FeSn, at 1.7 and 2.6 times the measured."}, "notes": ["The sums over the Fermi surface are at 300 K, without spin–orbit coupling. The plasma frequency is Drude's, unscreened. All electrons are taken to have one mean free path λ, which isn't calculated. Correlations that make electrons heavier are left out."], "caution": "Some of these results are doubtful; see the notes after them.", "structure": {"cell": {"a": 10.703, "b": 3.327, "c": 9.248, "beta": 113.79}, "sites": [["Mg", "2a", 0, 0, 0], ["In", "2c", 0, 0, 0.5], ["In", "4i", 0.3301, 0, 0.6753], ["In", "4i", 0.3388, 0, 0.1592]], "relaxed_in": "r²SCAN", "starting_structure": "a calculated one from the Alexandria database"}, "values": {"plasma_frequency_eV": 8.18, "rms_fermi_velocity_1e5_m_per_s": 12.9, "resistivity_times_mean_free_path_1e-16_ohm_m2": 10.0, "lowest_plasma_frequency_eV": 8.07, "highest_plasma_frequency_eV": 8.24, "resistivity_times_mean_free_path_along_best_axis_1e-16_ohm_m2": 9.91, "resistivity_times_mean_free_path_along_worst_axis_1e-16_ohm_m2": 10.2}, "ground_state": {"method": "r²SCAN", "program": "dft", "energy_above_hull_meV_per_atom": 29, "magnetic_order": "none"}, "notes_on_the_results": {"notes": ["The plasma frequency is 8.24 eV along b, 8.22 at 4° from the normal to the bc plane and 8.07 at 4° from c, with a root mean square of 8.18. On their own k-mesh, these sums have 0.38 states per eV and atom at the Fermi level.", "The resistivity times λ is 9.91 × 10⁻¹⁶ Ω m² along b, 10.0 at 9° from a and 10.2 at 9° from the normal to the ab plane, with a harmonic mean of 10.0.", "A check of the slopes at some points suggests that the interpolation makes the plasma frequency about 5% too low.", "The remaining notes are on the crystal's structure and ground state.", "The crystal's relaxation began in space group Cm with 6 atoms in the primitive cell, and ended within 0.03 Å of the higher symmetry of space group C2/m."]}, "run_times": {"this_property": ["r²SCAN single point with band energies (6 atoms, 288 k-points, bands at 148 k-points): 37 s on 4 vCPUs (Intel Xeon).", "r²SCAN single point with band energies, 10 runs (6 atoms, 288 k-points): from 21 s (bands at 320 k-points) to 2.0 min (bands at 2,698 k-points) on 16 vCPUs (Intel Xeon), summing to 8.8 min.", "BoltzTraP2, band interpolation and Boltzmann transport, 4 runs (6 atoms, 6 bands): from 13 s (148 irreducible k-points) to 45 s (2,881 irreducible k-points) on 4 vCPUs (AMD EPYC), summing to 91 s.", "BoltzTraP2, band interpolation and Boltzmann transport (6 atoms, 6 bands, 8,094 irreducible k-points): 3.3 min on 32 vCPUs (AMD EPYC).", "Together these used 4.2 vCPU-hours."]}}